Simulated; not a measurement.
{"formula": "Fe4Ir5Ga", "space_group": "P4/mmm", "property": "relaxed structure and formation energy", "method": {"name": "r²SCAN", "program": "our DFT code", "known_error": "On magnetic metals in our tests, it missed measured formation enthalpies by 0.08 eV per atom and volumes by 2% on average. Its competing phases and elements may have used any of our builds. Put on one zero, their energies agreed within 0.13 meV per atom in nine of ten, but about one magnetic run in fifty ended in another state."}, "notes": ["A learned potential took the relaxation's first steps, and DFT finished it. No distortion of lower symmetry was looked for, except any that an order of spins or orbitals brings, so the crystal may be unstable against one.", "The values with spin–orbit coupling rest on a further run, with no atom moved and the spins started along c. All the others leave it out. In our tests on six compounds, our DFT code and VASP differed by 0.01 eV per atom on average in the coupling's effect on the formation energy.", "The hull is built from a list of measured and predicted phases of these elements, in the same method. Most of those were relaxed by a learned potential and then loosely by DFT, which in a few left the potential's cell as it was.", "In our tests the cohesive energies of 22 transition metals missed by 0.4 eV per atom on average, and a compound carries its elements' errors in proportion.", "The states at the Fermi level are averaged over about 0.1 eV.", "A label such as Fe1 counts that element's sites, in the structure's order.", "The formation energy is relative to ferromagnetic bcc Fe, fcc Ir and α-Ga.", "Our list of phases has no other structure of this formula, so none was compared.", "r²SCAN puts the magnetic metals Cr, Fe and Co too low in energy beside many of their compounds, so one that has been made can seem unstable, most of all where that element is among its competing phases. In our tests, the formation energies of CoSb, Co₂P, Zr₂Co, HfCo₂, FeGe, FeSi and Cr₃Si lay about 0.1 to 0.2 eV per atom above measured ones, but those of Pt's alloys with Cr or Fe (CrPt₃, FePt, FePt₃ and Fe₃Pt) lay about as far below.", "r²SCAN can give a metal moments that are too large, or that the real one lacks, and can choose the wrong order."], "caution": "Some of these results are doubtful; see the notes after them.", "values": {"formation_energy_eV_per_atom": -0.246, "energy_above_hull_meV_per_atom": 14, "cohesive_energy_eV_per_atom": 5.96, "band_gap_eV": 0.0, "states_at_fermi_level_per_eV_per_atom": 0.25, "unenhanced_sommerfeld_coefficient_mJ_per_K2_per_mol_of_atoms": 0.6, "density_g_per_cm3": 15.46, "volume_Å3_per_atom": 13.48, "magnetic_order": "antiferromagnetic", "kind_of_order_is_decided_in_this_method": true, "net_moment_μB_per_formula_unit": 0.0, "formation_energy_with_spin_orbit_eV_per_atom": -0.231, "band_gap_with_spin_orbit_eV": 0.0, "states_at_fermi_level_with_spin_orbit_per_eV_per_atom": 0.29, "dimensions_of_bonding": 3, "is_polar": false, "nearest_neighbours_Å": {"Fe–Ir": 2.58, "Ir–Ga": 2.6}, "neighbours": {"Fe1": "8 Ir at 2.59 Å and 6 Fe (1 at 2.97, 1 at 2.98 and 4 at 3.00 Å)", "Fe2": "8 Ir (4 at 2.58 and 4 at 2.62 Å), 5 Fe (1 at 2.97 and 4 at 3.00 Å) and 1 Ga at 3.04 Å", "Ir1": "8 Fe at 2.59 Å and 6 Ir (2 at 2.98 and 4 at 3.00 Å)", "Ir2": "8 Fe (4 at 2.58 and 4 at 2.59 Å) and 6 Ir (1 at 2.98, 4 at 3.00 and 1 at 3.01 Å)", "Ir3": "4 Ga at 2.60 Å, 4 Fe at 2.62 Å and 6 Ir (5 at 3.00 and 1 at 3.01 Å)", "Ga": "8 Ir at 2.60 Å, 4 Ga at 3.00 Å and 2 Fe at 3.04 Å"}, "lowest_mixture_of_other_formulas": [{"formula": "FeIr", "space_group": "Pm-3m", "share_of_atoms": 0.6, "formation_energy_eV_per_atom": -0.2, "structure_is_by_analogy": true}, {"formula": "Ir2FeGa", "space_group": "Fm-3m", "share_of_atoms": 0.4, "formation_energy_eV_per_atom": -0.35, "structure_is_from": "the Materials Project"}], "energy_above_that_mixture_meV_per_atom": 14}, "structure": {"cell": {"a": 2.998, "c": 14.997}, "sites": [["Fe", "2g", 0, 0, 0.0992], ["Fe", "2g", 0, 0, 0.2974], ["Ir", "1c", 0.5, 0.5, 0], ["Ir", "2h", 0.5, 0.5, 0.199], ["Ir", "2h", 0.5, 0.5, 0.4], ["Ga", "1b", 0, 0, 0.5]], "relaxed_in": "r²SCAN", "before_relaxation": {"source": "a calculated one from the Alexandria database", "space_group": "P4/mmm", "cell": {"a": 2.728, "c": 18.016}, "sites": [["Fe", "2g", 0, 0, 0.0996], ["Fe", "2g", 0, 0, 0.2986], ["Ir", "1c", 0.5, 0.5, 0], ["Ir", "2h", 0.5, 0.5, 0.1982], ["Ir", "2h", 0.5, 0.5, 0.3966], ["Ga", "1b", 0, 0, 0.5]]}}, "notes_on_the_results": {"notes": ["The crystal's relaxation moved far from the starting structure.", "It has no gap, as the valence and conduction bands overlap, by at least 0.26 eV.", "With spin–orbit coupling it has no gap, as the valence and conduction bands overlap by at least 0.23 eV. Without it there is none, as they overlap by at least 0.26 eV. The two overlaps come from different k-points, so a change in them needn't all be the coupling's."]}, "run_times": {"relaxation_and_ground_state": ["The learned potential PET-OMat, first guess at the structure, which DFT may not use (10 atoms): 7 s on 4 vCPUs (Intel Xeon).", "Our DFT code, r²SCAN single point, 28 runs: from 11 s (10 atoms, 256 k-points, light settings) to 63 s (20 atoms, 128 k-points, spin-polarised, light settings) on 4 vCPUs (Intel Xeon), summing to 15 min.", "Our DFT code, r²SCAN single point, 10 runs (spin-polarised): from 9 s (20 atoms, 128 k-points, light settings) to 39 s (20 atoms, 324 k-points) on 16 vCPUs, summing to 2.5 min.", "Our DFT code, r²SCAN relaxation, 5 runs (spin-polarised): from 14 s (10 atoms, 288 k-points, 4 steps) to 2.3 min (20 atoms, 140 k-points, 12 steps) on 16 vCPUs, summing to 4.1 min.", "Our DFT code, r²SCAN single point with band energies, 3 runs (20 atoms, 324 k-points, spin-polarised): from 45 s (bands at 28 k-points) to 56 s (bands at 293 k-points) on 16 vCPUs, summing to 2.5 min.", "Our DFT code, r²SCAN single point with density of states (20 atoms, 81 k-points, 648-point k-mesh for the density of states, spin-polarised): 21 s on 16 vCPUs (Intel Xeon).", "Our DFT code, r²SCAN+SOC single point with density of states (20 atoms, 81 k-points, 648-point k-mesh for the density of states): 1.9 min on 16 vCPUs (Intel Xeon).", "Our DFT code, r²SCAN+SOC single point with band energies (20 atoms, 81 k-points, bands at 11 k-points): 24 s on 16 vCPUs (AMD EPYC).", "Together these used 4.2 vCPU-hours."]}}